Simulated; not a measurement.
{"formula": "Y2MgGe2", "space_group": "P4/mbm", "property": "surface energy and work function", "of": {"face": "(0 0 1)", "terminations": ["2 Y, with MgGe2 at 2.12 Å beneath it as cut", "MgGe2, with 2 Y at 2.12 Å beneath it as cut"]}, "method": {"name": "r²SCAN on a slab", "program": "dft", "known_error": "In our r²SCAN tests, work functions were 0.2 eV too low on average and up to 0.7 (37 faces of 16 crystals), and five elements' mean surface energies within 21% of measurement; compounds' are untested."}, "notes": ["The surface stress is rough: in our test on one face of a metal, it went from 0.8 to 1.9 N/m with the mesh and the thickness.", "The cut breaks 22.7 Y–Ge (2.95 to 3.07 Å) and 15.2 Y–Mg (3.41 Å) bonds per nm², for the two new faces together.", "The slab's two sides differ, so its energy and stress are their means, and any pair of numbers is in the order of the terminations.", "The slab is bare and stoichiometric. A learned potential (PET-OMat) chose its cut and starting positions, from which r²SCAN relaxed it, with its middle held. A reconstruction may have been missed, and no other thickness was tried."], "structure": {"cell": {"a": 7.264, "c": 4.242}, "sites": [["Y", "4g", 0.1781, 0.6781, 0], ["Mg", "2b", 0, 0, 0.5], ["Ge", "4h", 0.3775, 0.8775, 0.5]], "relaxed_in": "r²SCAN", "starting_structure": "a calculated one from the Materials Project", "slab": {"atoms": 30, "thickness_A": 12.7, "surface_cell": {"a": 7.26, "b": 7.26, "gamma": 90.0}}}, "values": {"mean_surface_energy_J_per_m2": 1.73, "work_function_eV": [3.53, 4.27], "mean_tensile_surface_stress_averaged_over_directions_N_per_m": 0.3, "outer_atoms_move_out_from_slab_middle_A": [{"Y": -0.08}, {"Mg": -0.1, "Ge": -0.07}]}, "ground_state": {"method": "r²SCAN", "program": "dft", "energy_above_hull_meV_per_atom": 0, "magnetic_order": "none"}, "run_times": {"this_property": ["The learned potential PET-OMat, first guess at the structure, which DFT may not use (10 atoms): 14 s on 4 vCPUs (AMD EPYC).", "The learned potential PET-OMat, screening and relaxations of candidate slabs, 4 runs (at most 112 atoms): from 27 s (1 face) to 2.5 min (12 faces) on 16 vCPUs, summing to 4.0 min.", "r²SCAN relaxation in a fixed cell, 2 runs (cell with vacuum): 92 s (20 atoms, 45 k-points, 4 steps) and 2.0 min (30 atoms, 36 k-points, 5 steps) on 4 vCPUs.", "r²SCAN relaxation in a fixed cell (40 atoms, 27 k-points, cell with vacuum, 4 steps): 4 s on one H100 GPU.", "r²SCAN relaxation in a fixed cell, 2 runs (30 atoms, cell with vacuum, 6 steps): 35 s (25 k-points) and 1.8 min (36 k-points) on 16 vCPUs (Intel Xeon).", "r²SCAN single point, 6 runs: from 23 s (10 atoms, 936 k-points) to 9.4 min (40 atoms, 52 k-points, cell with vacuum) on 4 vCPUs, summing to 24 min.", "r²SCAN single point, 3 runs: from 9 s (10 atoms, 1,024 k-points) to 68 s (30 atoms, 78 k-points, cell with vacuum) on 16 vCPUs (Intel Xeon), summing to 1.9 min.", "Together these used 4.1 vCPU-hours and 4 s of an H100.", "These runs were for 5 cuts of its faces together."]}}